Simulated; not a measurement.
{"formula": "LaNi3GaB", "space_group": "P6/mmm", "property": "Bader charges", "method": {"name": "r²SCAN, with Bader's analysis of the density", "program": "our DFT code", "known_error": "In our tests on over 100 crystals, our DFT code's and VASP's mean charges of an element differed by 0.01 e in the median, and by about 0.3 e at most, in perchlorates, where our DFT code's match a calculation with all the electrons."}, "notes": ["A Bader charge is not an oxidation state: in a salt it's usually smaller, and in an alloy it also counts how the atoms share the space.", "Our own script averages the atoms' charges, and gives any maximum of the density on a bond between two like atoms of a non-metal or metalloid to those atoms.", "Electrons between the atoms, as in an electride, count as an atom's unless the density has a maximum there."], "values": {"mean_charges_e": {"La": 1.36, "Ni": -0.32, "Ga": -0.05, "B": -0.36}, "mean_basin_volumes_Å3": {"La": 19.8, "Ni": 13.0, "Ga": 14.9, "B": 8.2}}, "structure": {"cell": {"a": 5.357, "c": 6.594}, "sites": [["La", "1a", 0, 0, 0], ["La", "1b", 0, 0, 0.5], ["Ni", "6i", 0.5, 0, 0.2989], ["Ga", "2c", "1/3", "2/3", 0], ["B", "2d", "1/3", "2/3", 0.5]], "relaxed_in": "r²SCAN", "starting_structure": "a calculated one, made by putting other elements into a structure from the Materials Project or the Crystallography Open Database and relaxing it with the learned potential PET-OMat"}, "ground_state": {"method": "r²SCAN", "program": "our DFT code", "energy_above_hull_meV_per_atom": 11, "magnetic_order": "none"}, "run_times": {"this_property": ["Our DFT code, r²SCAN single point with Bader charges (12 atoms, 648 k-points): 42 s on 4 vCPUs (AMD EPYC)."]}}